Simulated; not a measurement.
{"formula": "BaSr2Y6O12", "space_group": "P-6", "property": "effective masses", "method": {"name": "r²SCAN without spin–orbit coupling or phonons, as the bare bands' conductivity masses, averaged over each edge's carriers at 300 K", "program": "The DFT code and BoltzTraP2 26.3.1", "known_error": "We have no test on bands as narrow as its holes', whose masses depend strongly on the functional, and whose real carriers often hop as small polarons, while in our tests the electrons' masses of 12 semiconductors were 8% off HSE06's."}, "notes": ["A carrier's mass is the harmonic mean over directions.", "The distance to the next band is the least at one k-point, among the states within 0.1 eV of the edge.", "The remaining notes are on the crystal's structure and ground state.", "The gap in r²SCAN is typically 20 to 30% too narrow, by our tests."], "values": {"electron_mass_mₑ": 0.79, "electron_masses_by_direction_mₑ": {"in the ab plane": 5.8, "along c": 0.29}, "electron_density_of_states_mass_mₑ": 1.5, "effective_density_of_conduction_states_at_300_K_per_cm3": 4.8e+19, "conduction_bottom_at": "Γ", "distance_to_the_next_conduction_band_eV": 1.22, "hole_mass_mₑ": 7.4, "hole_masses_by_direction_mₑ": {"in the ab plane": 10, "along c": 4.8}, "hole_density_of_states_mass_mₑ": 13, "effective_density_of_valence_states_at_300_K_per_cm3": 1.1e+21, "valence_top_at": "M", "distance_to_the_next_valence_band_eV": 0.0}, "structure": {"cell": {"a": 10.29, "c": 3.437}, "sites": [["Ba", "1a", 0, 0, 0], ["Sr", "1c", "1/3", "2/3", 0], ["Sr", "1f", "2/3", "1/3", 0.5], ["Y", "3j", 0.3481, 0.0016, 0], ["Y", "3k", 0.0022, 0.6552, 0.5], ["O", "3j", 0.1153, 0.806, 0], ["O", "3j", 0.5219, 0.3932, 0], ["O", "3k", 0.1232, 0.5197, 0.5], ["O", "3k", 0.2798, 0.1011, 0.5]], "relaxed_in": "r²SCAN", "starting_structure": "a calculated one from the Materials Project"}, "ground_state": {"method": "r²SCAN", "program": "dft", "energy_above_hull_meV_per_atom": 16, "magnetic_order": "none"}, "notes_on_the_results": {"notes": ["The valence band comes within 0.02 eV of its top at Γ too."]}, "run_times": {"this_property": ["r²SCAN single point with band energies, 6 runs (21 atoms, 63 k-points): from 11 s (bands at 28 k-points) to 43 s (bands at 320 k-points) on 16 vCPUs (AMD EPYC), summing to 3.0 min.", "BoltzTraP2, band interpolation and Boltzmann transport (21 atoms, 9 bands, 361 irreducible k-points): 16 s on 4 vCPUs (AMD EPYC).", "Together these used 48 vCPU-minutes."]}}